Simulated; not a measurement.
{"formula": "MoNiP", "space_group": "Pnma", "property": "orbital make-up of the electronic states", "method": {"name": "r²SCAN, with Löwdin's projections of the states", "program": "our DFT code", "known_error": "In our tests on 61 crystals, our DFT code and VASP agreed within 0.05 eV on a centre and 1 point on a share nine times in ten, but another choice of orbitals often changes a share by 10 to 60% of itself, and typically moves a centre by 0.1 eV, or by 0.3 for an early metal's d and 0.7 for a metal's p."}, "notes": ["Our DFT code projects the states on free atoms' orbitals, made orthogonal by Löwdin's method, and our own script averages over energy, so counts and shares are approximate.", "A shell's centre is the mean energy of the middle 80% of its filled states, over all its element's atoms, and its marks are the means around their 10% and 90% points. Its count includes its share of the bonds, so a formally empty shell has one too.", "Energies are from the Fermi level, and states are counted down to −12 eV, or −17 for Mo 4d and P 3p. A shell may have gaps between its marks, so its centre is a mean and needn't be a level. Weight in a distant band can pull a mark far out, and the centre too.", "Densities of states are of both spins, and are converged to about 5%, except beside narrow peaks and in dips. Those at the Fermi level are averaged over about 0.1 eV, so beside a steep edge they take in its tail.", "The rest of the states lies in shells that aren't named, such as most elements' outer s, or in no orbital, as between the atoms. Most metals' empty p shells aren't projected on, so their neighbours' counts and shares take in part of that weight."], "values": {"filled_shells": {"Mo 4d": {"electrons_per_atom": 5.5, "centre_eV": -3.21, "lower_mark_eV": -7.6, "upper_mark_eV": -0.4}, "Ni 3d": {"electrons_per_atom": 8.8, "centre_eV": -2.83, "lower_mark_eV": -5.0, "upper_mark_eV": -1.1}, "P 3p": {"electrons_per_atom": 3.6, "centre_eV": -6.0, "lower_mark_eV": -7.9, "upper_mark_eV": -3.1}}, "states_at_the_fermi_level_per_eV_per_atom": 0.7, "mean_states_per_eV_per_atom_in_ranges_from_the_fermi_level": {"−1.5 to 0 eV": 0.67, "−0.3 to 0 eV": 0.77, "0 to 0.3 eV": 0.79, "0 to 1.5 eV": 0.62}, "shares_at_the_fermi_level_percent": {"Mo 4d": 63, "Ni 3d": 24, "P 3p": 7, "the rest": 5}, "states_at_the_fermi_level_per_eV_per_atom_of_its_element": {"Mo 4d": 1.34, "Ni 3d": 0.52, "P 3p": 0.15}}, "structure": {"cell": {"a": 5.755, "b": 3.623, "c": 6.989}, "sites": [["Mo", "4c", 0.0269, 0.25, 0.1725], ["Ni", "4c", 0.138, 0.25, 0.565], ["P", "4c", 0.2576, 0.25, 0.8813]], "relaxed_in": "r²SCAN", "starting_structure": "a calculated one from the Open Quantum Materials Database"}, "ground_state": {"method": "r²SCAN", "program": "our DFT code", "energy_above_hull_meV_per_atom": 33, "magnetic_order": "none"}, "notes_on_the_results": {"notes": ["Within 1.5 eV of the Fermi level the density of states, per eV and atom and averaged over about 0.1 eV, is highest (1.09) at −0.85 eV. It stays above half of that from −1.23 to −0.58 eV. Within 1.5 eV of the Fermi level it is lowest (0.27) at −1.45 eV.", "The remaining notes are on the crystal's structure and ground state.", "The crystal lies 33 meV per atom above another structure of this formula, a measured one (COD 9013392) in space group P-62m."]}, "run_times": {"this_property": ["Our DFT code, r²SCAN single point with density of states (12 atoms, 300 k-points, 2,160-point k-mesh for the density of states): 29 s on 16 vCPUs (AMD EPYC)."]}}